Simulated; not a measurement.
{"formula": "NaPF6", "space_group": "Fm-3m", "property": "lattice thermal conductivity", "of": {"temperature_K": 300}, "method": {"name": "harmonic phonons by finite displacements in r²SCAN", "program": "Our DFT code for the forces and phonopy 4.13 for the interpolation, with our own scripts for the force constants and sums", "known_error": "In our tests of r²SCAN, 11 of 136 crystals with a measured structure had an imaginary mode, and in 7 crystals whose lowest mode was at 20i to 73i cm⁻¹, VASP's lay within 9 cm⁻¹ of it."}, "notes": ["The remaining notes are on the crystal's structure and ground state.", "A real form can lie above another if it is made at high pressure or temperature. DFT can also misrank two forms, as r²SCAN puts rutile above anatase, and hcp Co above bcc.", "The gap of a halide in r²SCAN is typically 25 to 35% too narrow, by our tests."], "caution": "Some of these results are doubtful; see the notes after them.", "structure": {"cell": {"a": 7.759}, "sites": [["Na", "4a", 0, 0, 0], ["P", "4b", 0.5, 0.5, 0.5], ["F", "24e", 0.292, 0, 0]], "relaxed_in": "r²SCAN", "starting_structure": "a measured one from the Crystallography Open Database"}, "values": {"conductivity_W_per_m_K": null}, "ground_state": {"method": "r²SCAN", "program": "our DFT code", "energy_above_hull_meV_per_atom": 8, "magnetic_order": "none"}, "notes_on_the_results": {"notes": ["No conductivity was calculated, since the Boltzmann equation needs every phonon to be real.", "There are imaginary modes at 7 of the 8 wavevectors that were calculated. The lowest calculated mode is 40i cm⁻¹ at Γ. It has 100% of its kinetic energy on F. F moves furthest. So the crystal would distort at 0 K, unless zero-point motion prevents it. Heat can make such a structure stable, which harmonic phonons can't show.", "The remaining notes are on the crystal's structure and ground state.", "Its volume ends 6% larger than in the measured structure from which it began, which is beyond the usual error.", "The crystal lies 8 meV per atom above another structure of this formula, one built by analogy with a form of NaAsF₆, in space group R-3."]}, "run_times": {"this_property": ["Our DFT code, r²SCAN single point, 5 runs (8 atoms, 256 k-points): 10 to 31 s each on 4 vCPUs, summing to 2.0 min.", "Our DFT code, r²SCAN single point, 27 runs: from 9 s (16 atoms, 128 k-points) to 21 s (32 atoms, 64 k-points) on 16 vCPUs (AMD EPYC), summing to 7.4 min.", "Our DFT code, r²SCAN DFPT permittivity and Born charges with their ground state (8 atoms, 5×5×5 k-mesh, further k-points of its own for the field's response): 16 s on 4 vCPUs (Intel Xeon).", "phonopy, phonon spectrum and thermal properties from given force constants (8 atoms): 2 s on 4 vCPUs (Intel Xeon).", "phonopy, phonon density of states from given force constants (8 atoms): 3 s on 4 vCPUs (Intel Xeon).", "Together these used 2.1 vCPU-hours."]}}